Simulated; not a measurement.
{"formula": "TlAsS2", "space_group": "P2_1/c", "property": "relaxed structure and ground state", "method": {"name": "PBEsol", "program": "VASP 6.6.1", "in_general": "The crystal is relaxed with density functional theory in VASP, a plane-wave PAW code, using PBEsol, a GGA functional, with spin. DFT starts from a learned potential's guess (PET-MAD or PET-OMat) where that lies near the starting structure, and from the starting structure too where the guess goes far. A few collinear magnetic orders are tried wherever a moment survives, and the relaxation keeps the starting symmetry unless such an order lowers it. All this is at 0 K, for perfectly ordered crystals, without zero-point energy, spin–orbit coupling, a Hubbard U or long-range dispersion forces. VASP gives the energies, forces and stresses, and our own optimiser moves the atoms and the cell, with the stress corrected for the finite cutoff.", "caveats": ["Spin–orbit coupling, which is left out, may narrow this gap. In our tests on 202 insulators with thallium, pooled over methods from PBE and r²SCAN to hybrids and G₀W₀, it took 0.15 eV off the gap in the median, and up to 1.0."]}, "structure": {"cell": {"a": 6.053, "b": 11.254, "c": 12.136, "beta": 104.67}, "sites": [["Tl", "4e", 0.1619, 0.1818, 0.0578], ["Tl", "4e", 0.2757, 0.5614, 0.9009], ["As", "4e", 0.2299, 0.6675, 0.1915], ["As", "4e", 0.451, 0.0884, 0.863], ["S", "4e", 0.1929, 0.5639, 0.6505], ["S", "4e", 0.2614, 0.0406, 0.6768], ["S", "4e", 0.2868, 0.6803, 0.3775], ["S", "4e", 0.4088, 0.2075, 0.3328]], "relaxed_in": "PBEsol", "starting_structure": "a measured one from the Crystallography Open Database", "before_relaxation": {"space_group": "P2_1/c", "cell": {"a": 6.114, "b": 11.313, "c": 12.296, "beta": 104.21}, "sites": [["Tl", "4e", 0.1628, 0.1879, 0.0523], ["Tl", "4e", 0.2644, 0.5557, 0.8989], ["As", "4e", 0.227, 0.6649, 0.1948], ["As", "4e", 0.466, 0.0863, 0.8647], ["S", "4e", 0.188, 0.557, 0.651], ["S", "4e", 0.271, 0.039, 0.683], ["S", "4e", 0.285, 0.689, 0.378], ["S", "4e", 0.425, 0.212, 0.333]]}}, "values": {"volume_Å3_per_atom": 24.99, "density_g_per_cm3": 5.7, "formation_energy_eV_per_atom": -0.249, "band_gap_eV": 1.33, "least_direct_gap_eV": 1.47, "magnetic_order": "none"}, "measured": ["Measured at an unlisted temperature: a = 6.114 Å, b = 11.313 Å, c = 12.296 Å and β = 104.21° (Balić-Žunić et al., Neues Jahrbuch für Mineralogie, Abhandlungen 168, 213, 1995; COD 9011731). The relaxed volume is 3.0% smaller. In the measured cell, the relaxed fractional coordinates put every atom within 0.12 Å of its measured place."], "notes_on_the_results": {"notes": ["Relaxed TlAsS₂: space group P2_1/c, 32 atoms in the primitive cell, 24.99 Å³ per atom, 5.70 g/cm³", "Neighbours: Tl1 has 6 S at 2.97 to 3.43 Å and 1 As at 3.44 Å [1 more S at 3.65 Å]. Tl2 has 5 S at 2.92 to 3.29 Å and 1 Tl at 3.43 Å [1 more S at 3.56 Å]. As1 has 3 S (1 at 2.20, 1 at 2.32 and 1 at 2.36 Å) [AsS₃ trigonal pyramid]. As2 has 3 S (1 at 2.22, 1 at 2.32 and 1 at 2.33 Å) and 1 Tl at 3.44 Å. S1 and S3 have 1 As at 2.20 to 2.22 Å and 3 Tl at 2.92 to 3.23 Å. S2 has 2 As at 2.32 and 2.36 Å (101° apart) and 3 Tl (1 at 3.16, 1 at 3.18 and 1 at 3.43 Å). S4 has 2 As at 2.32 and 2.33 Å (98° apart) and 2 Tl at 3.29 and 3.31 Å.", "DFT ends in this structure both from the starting structure and from a learned potential's guess.", "Formation energy: −0.249 eV per atom, from hcp Tl (space group P6_3/mmc), grey As (space group R-3m) and orthorhombic S₈ (space group Fddd).", "Magnetism: no moments survive from a start with parallel spins.", "Band gap (PBEsol): 1.33 eV, indirect, from a point near k = (0.42, 0, −0.37) to Γ. The least direct gap is 1.47 eV, at a point near k = (0.49, 0, −0.15). Spin–orbit coupling, which is left out, may narrow this gap. In our tests on 202 insulators with thallium, pooled over methods from PBE and r²SCAN to hybrids and G₀W₀, it took 0.15 eV off the gap in the median, and up to 1.0. Here k is in the reciprocal axes of the conventional cell."]}, "run_times": {"this_calculation": ["The learned potential PET-MAD, first guess at the structure, which DFT may not use (32 atoms): 12 s on 4 vCPUs (Intel Xeon).", "VASP, PBEsol single point, 2 runs (32 atoms, 6 k-points, spin-polarised, light settings): 2.1 to 2.3 min each on 32 vCPUs.", "The learned potential PET-OMat, finite-difference Hessian to precondition DFT's relaxation, 3 runs (32 atoms): 12 to 17 s each on 4 vCPUs (Intel Xeon), summing to 45 s.", "VASP, PBEsol relaxation, 3 runs (32 atoms): from 5.7 min (6 k-points, 5 steps) to 9.0 min (6 k-points, 7 steps) on 32 vCPUs, summing to 22 min.", "VASP, PBEsol single point with band energies (32 atoms, 12 k-points, bands at 130 k-points): 29 min on 32 vCPUs (AMD EPYC).", "Together these used 29 vCPU-hours."]}}